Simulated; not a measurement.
{"formula": "BaTe", "space_group": "P6_3/mmc", "property": "point defect", "of": {"defect": "N on Te's site"}, "method": {"name": "HSE06 supercell at one k-point, with the atoms held where r²SCAN+rVV10 left them after a search in PBEsol, and corrected for its size", "program": "VASP 6.6.1, with our DFT code for the band gap and the permittivities, and pydefect 0.10.1 for the correction"}, "notes": ["Charges from +3 to −1 were calculated, in a supercell of 48 atoms whose images lie 9.6 Å apart. There, at one mean-value k-point, away from Γ, VASP relaxed 16 defect structures with PBEsol, and then, with r²SCAN+rVV10, the best at each charge that the defect held. A relaxation stops, often at its first step in the second functional, once it is predicted to gain under 4 meV more in the first or 8 meV in the second, and that gain is counted. One that runs out of steps may have up to 50 meV left. The size correction (after Kumagai and Oba) uses a static permittivity of 9.3 to 13.2 by axis.", "The remaining notes are on the crystal's structure and ground state.", "The gap in r²SCAN+rVV10 is typically 20 to 30% too narrow, by our tests."], "caution": "Some of these results are doubtful; see the notes after them.", "values": {"host_band_gap_eV": 2.01, "stable_charges": null, "transition_levels": [{"charges": "+2/+1", "above_valence_band_eV": 0.01, "below_conduction_band_eV": 1.99}, {"charges": "+1/-1", "above_valence_band_eV": null, "below_conduction_band_eV": null}]}, "structure": {"cell": {"a": 4.803, "c": 8.586}, "sites": [["Ba", "2c", "1/3", "2/3", 0.25], ["Te", "2a", 0, 0, 0]], "relaxed_in": "r²SCAN+rVV10", "starting_structure": "a calculated one from the Alexandria database"}, "ground_state": {"method": "r²SCAN+rVV10", "program": "our DFT code", "energy_above_hull_meV_per_atom": 79, "magnetic_order": "none"}, "notes_on_the_results": {"notes": ["VASP then ran HSE06 on three of the defect's structures and on the perfect cell, with the atoms held. Those are the states that were stable in r²SCAN or might become so, and the hybrid hasn't tested any other charge. The valence-band top is the perfect cell's highest level, moved by r²SCAN's step from its k-point to the true top, and the gap of 2.0 eV is HSE06's by our DFT code. These values leave out spin–orbit coupling, which narrows the ground state's gap by 0.09 eV.", "As the Fermi level rises through the gap, the defect's charge seems to go from +2 to +1, then −1. (+2/+1) lies 0.01 eV above the valence-band top and 1.99 eV below the conduction-band bottom. (+1/−1) isn't settled: at a charge of 0, the search for a trapped electron found only one that has at most a quarter of its orbital on any one atom, and whose depth this method can't give. Whatever that state's energy, the charges +1 and −1 cross 1.45 eV above the valence-band top and 0.56 eV below the conduction-band bottom, so the donor level is at least that deep. The charge of −1 may not be stable at all, since the state at a charge of 0 may lie lower.", "Counting from the valence-band top, the study from r²SCAN+rVV10's energies, in the same gap, has (+1/−1) unsettled at 1.26 eV.", "At a charge of −1, it has 3 Ba at 2.55 to 2.59 Å, where Te had 6 Ba at 3.51 Å (of which 3 Ba are now 3.94 to 4.14 Å away), and lies 0.9 Å off the site. At a charge of +1, it has 1 Te at 2.11 Å and 3 Ba at 2.65 to 2.70 Å, where Te had 6 Ba at 3.51 Å (of which 3 Ba are now 5.38 to 5.41 Å away), and lies 2.3 Å off the site. At a charge of +2, with one unpaired electron and 69% of the atoms' spin on one N, it has 1 Te at 2.04 Å and 3 Ba at 2.76 to 2.83 Å, where Te had 6 Ba at 3.51 Å (of which 3 Ba are now 5.47 to 5.51 Å away), and lies 2.4 Å off the site.", "That near the valence-band top, and at so high a charge, (+2/+1) may not lie in the gap at all, given the error of the correction for the cell's size.", "At a charge of +1 and +2 it has moved so far that it is really an interstitial beside a vacancy. Only the nearest neighbours are listed, so longer bonds may be left out.", "The remaining notes are on the crystal's structure and ground state.", "The crystal lies 79 meV per atom above another structure of this formula, a measured one (COD 9008602) in space group Fm-3m."], "on_the_method": {"known_error": "Only two deep acceptors' levels were checked, which were 0.06 and 0.13 eV deeper than measured."}}, "run_times": {"this_property": ["Our DFT code, r²SCAN single point, 2 runs (4 atoms): 4 s (75 k-points) and 5 s (320 k-points) on 4 vCPUs (AMD EPYC).", "Our DFT code, r²SCAN single point with band energies, 3 runs (4 atoms): from 5 s (75 k-points, bands at 19 k-points) to 7 s (144 k-points, bands at 4 k-points) on 4 vCPUs, summing to 19 s.", "Our DFT code, HSE06 single point with band energies (4 atoms, 75 k-points, bands at 1 k-point): 20 s on 16 vCPUs (Intel Xeon).", "Our DFT code, r²SCAN DFPT Γ-point phonons, permittivity and Born charges with their ground state (4 atoms, 144 k-points, 405-point k-mesh for the density and further k-points of its own for the field's response): 99 s on 4 vCPUs (Intel Xeon).", "pydefect, finite-size charge corrections, 21 runs: 2 to 5 s each on 4 vCPUs, summing to 52 s.", "Its runs, timed or not, include those on the perfect crystal, and the semilocal search for the defect's structures."]}}